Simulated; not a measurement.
{"formula": "BaMn2Si2O7", "space_group": "C2/c", "property": "band gap and magnetic moments under pressure", "method": {"name": "r²SCAN+U (U = 1.7 eV on Mn), from cells of slightly less and more volume with the shape and atoms relaxed, at 0 K", "program": "dft", "known_error": "In our tests of r²SCAN on nine mostly stiff crystals without moments, the gap's dE/d ln V was on average 1.0 eV from the measured one and its dE/dP 7 meV per GPa, though a soft crystal's error per GPa can be many times that, and those tests say nothing of a magnet's slopes."}, "notes": ["The remaining notes are on the crystal's structure and ground state.", "In our tests on oxides of divalent Mn or Ni, the gap in r²SCAN with a U was mostly too narrow, by up to 1.8 eV.", "r²SCAN+U can choose the wrong magnetic order, or give one to a crystal that really has none."], "caution": "Some of these results are doubtful; see the notes after them.", "structure": {"cell": {"a": 7.306, "b": 12.991, "c": 14.007, "beta": 90.17}, "sites": [["Ba", "8f", 0.1972, 0.0168, 0.1212], ["Mn", "4e", 0, 0.2295, 0.25], ["Mn", "4e", 0, 0.7697, 0.25], ["Mn", "8f", 0.0328, 0.2334, 0.5094], ["Si", "8f", 0.1732, 0.3986, 0.6199], ["Si", "8f", 0.214, 0.3781, 0.1349], ["O", "8f", 0.0085, 0.3263, 0.8655], ["O", "8f", 0.0853, 0.2778, 0.1149], ["O", "8f", 0.087, 0.4831, 0.1207], ["O", "8f", 0.117, 0.1091, 0.9386], ["O", "8f", 0.1731, 0.1115, 0.2982], ["O", "8f", 0.2226, 0.1334, 0.7541], ["O", "8f", 0.2477, 0.3663, 0.5149]], "relaxed_in": "r²SCAN+U (U = 1.7 eV on Mn)", "starting_structure": "a calculated one from the Materials Project"}, "values": {"gap_slope_with_pressure_meV_per_GPa": 9.9, "gap_slope_with_log_volume_eV": -0.65, "least_direct_gap_slope_with_log_volume_eV": -1.39, "log_moment_slope_with_log_volume": 0.04, "hydrostatic_bulk_modulus_GPa": 65.3}, "ground_state": {"method": "r²SCAN+U", "program": "dft", "energy_above_hull_meV_per_atom": 0, "band_gap_eV": 3.14, "magnetic_order": "ferrimagnetic"}, "notes_on_the_results": {"notes": ["With 2% less and more volume (steps of 0.02 in ln V), and the shape and atoms relaxed, in the same magnetic order, the pressure changes by +1.40 and −1.21 GPa, which is a bulk modulus of 65.3 GPa. Each 1% of volume changes a by 0.50%, b by 0.37% and c by 0.13%, and the angles too.", "The r²SCAN+U gap changes by +13 meV when squeezed and by −13 meV when stretched, so dE/d ln V is −0.65 eV and dE/dP is 9.9 meV per GPa.", "The least direct gap changes by +29 meV when squeezed and by −27 meV when stretched, so its dE/d ln V is −1.39 eV and its dE/dP is 21.3 meV per GPa.", "The integral of the spin density's size, which is 0.82 μB per atom, changes by −0.08% when squeezed and by +0.07% when stretched, so d ln m/d ln V is 0.04.", "A slope of under 1 eV in the volume is within the method's error, so even its sign is unsure."]}, "run_times": {"this_property": ["r²SCAN+U relaxation in a fixed cell, 9 runs (48 atoms, 60 k-points, spin-polarised): from 83 s (3 steps) to 2.4 min (5 steps) on 16 vCPUs (AMD EPYC), summing to 16 min.", "r²SCAN+U single point with band energies, 3 runs (48 atoms, 60 k-points, spin-polarised): from 62 s (bands at 28 k-points) to 81 s (bands at 32 k-points) on 16 vCPUs (AMD EPYC), summing to 3.6 min.", "Together these used 5.3 vCPU-hours."]}}